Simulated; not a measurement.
{"formula": "Cs2MnTiS4", "space_group": "Fddd", "property": "relaxed structure and formation energy", "method": {"name": "r²SCAN+rVV10", "program": "dft"}, "notes": ["A learned potential took the relaxation's first steps, and DFT finished it. No distortion of lower symmetry was looked for, except any that an order of spins or orbitals brings, so the crystal may be unstable against one.", "The hull is built from a list of measured and predicted phases of these elements, in the same method. Most of those were relaxed by a learned potential and then loosely by DFT, which in a few left the potential's cell as it was.", "In our tests the cohesive energies of 22 transition metals missed by 0.4 eV per atom on average, and a compound carries its elements' errors in proportion.", "Our list of phases has no other structure of this formula, so none was compared.", "Without a U, the gap in r²SCAN+rVV10 of a compound with moments on an open d shell can be several times too narrow.", "r²SCAN+rVV10 can choose the wrong magnetic order, or give one to a crystal that really has none."], "values": {"formation_energy_eV_per_atom": -1.515, "energy_above_hull_meV_per_atom": 10, "cohesive_energy_eV_per_atom": 4.29, "band_gap_eV": 1.24, "gap_is_direct": false, "least_direct_gap_eV": 1.66, "density_g_per_cm3": 3.35, "volume_Å3_per_atom": 30.79, "magnetic_order": "antiferromagnetic", "kind_of_order_is_decided_in_this_method": true, "net_moment_μB_per_formula_unit": 0.0, "dimensions_of_bonding": 3, "is_polar": false, "nearest_neighbours_Å": {"Ti–S": 2.27, "Mn–S": 2.37, "Cs–S": 3.62}, "neighbours": {"Cs": "8 S (2 at 3.62, 2 at 3.64 and 4 at 3.74 Å)", "Mn": "4 S at 2.37 Å and 2 Ti at 2.93 Å [MnS₄ tetrahedron, angles 99 to 117°]", "Ti": "4 S at 2.27 Å and 2 Mn at 2.93 Å [TiS₄ tetrahedron, angles 105 to 113°]", "S": "1 Ti at 2.27 Å, 1 Mn at 2.37 Å (Ti–S–Mn 78°) and 4 Cs (1 at 3.62, 1 at 3.64 and 2 at 3.74 Å)"}, "lowest_mixture_of_other_formulas": [{"formula": "Cs2TiS3", "space_group": "Cmcm", "share_of_atoms": 0.435, "formation_energy_eV_per_atom": -1.66, "structure_is_from": "the Materials Project"}, {"formula": "Cs2Mn3S4", "space_group": "Ibam", "share_of_atoms": 0.375, "formation_energy_eV_per_atom": -1.342, "structure_is_from": "the Materials Project"}, {"formula": "CsTi3S6", "space_group": "P-31m", "share_of_atoms": 0.161, "formation_energy_eV_per_atom": -1.639, "structure_is_from": "our own calculations"}, {"formula": "Cs4Ti3S14", "space_group": "C2/c", "share_of_atoms": 0.028, "formation_energy_eV_per_atom": -1.217, "structure_is_from": "the Materials Project"}], "energy_above_that_mixture_meV_per_atom": 10}, "structure": {"origin_choice": 2, "cell": {"a": 5.867, "b": 13.774, "c": 24.383}, "sites": [["Cs", "16g", 0.125, 0.125, 0.3006], ["Mn", "8a", 0.125, 0.125, 0.125], ["Ti", "8b", 0.125, 0.125, 0.625], ["S", "32h", 0.1118, 0.281, 0.8239]], "relaxed_in": "r²SCAN+rVV10", "before_relaxation": {"source": "a calculated one from the Alexandria database", "space_group": "Fddd", "origin_choice": 2, "cell": {"a": 5.87, "b": 14.308, "c": 25.12}, "sites": [["Cs", "16g", 0.125, 0.125, 0.3008], ["Mn", "8a", 0.125, 0.125, 0.125], ["Ti", "8b", 0.125, 0.125, 0.625], ["S", "32h", 0.1146, 0.2839, 0.8254]]}}, "notes_on_the_results": {"notes": ["Through its 4 S, Mn shares edges with 2 Ti. Through its 4 S, Ti shares edges with 2 Mn. That count leaves out Cs.", "The formation energy is relative to bcc Cs, antiferromagnetic δ-Mn (lower in r²SCAN+rVV10 than its usual form), ω-Ti (lower in r²SCAN+rVV10 than its usual form) and orthorhombic S₈.", "The relaxed crystal is itself among the listed phases, one from Alexandria.", "The band gap is indirect, from a point near k = (0.49, 0.09, 0.06) to Γ. The least direct gap lies at a point near k = (0.29, 0, 0). Here k is in the reciprocal axes of the conventional cell."], "on_the_method": {"known_error": "On compounds with a large volume per atom in our tests, it missed measured formation enthalpies by 0.06 eV per atom and volumes by 1.7% on average. Its competing phases and elements may have used any of our builds. Put on one zero, their energies agreed within 0.13 meV per atom in nine of ten, but about one magnetic run in fifty ended in another state."}}, "run_times": {"relaxation_and_ground_state": ["The learned potential PET-OMat, first guess at the structure, which DFT may not use (16 atoms): 8 s on 4 vCPUs (AMD EPYC).", "r²SCAN+rVV10 single point, 5 runs (16 atoms, spin-polarised): from 15 s (15 k-points, light settings) to 24 s (20 k-points) on 4 vCPUs (Intel Xeon), summing to 95 s.", "r²SCAN+rVV10 single point, 6 runs (spin-polarised): from 6 s to 23 s (both of those: 32 atoms, 12 k-points, light settings) on 16 vCPUs, summing to 1.7 min.", "r²SCAN+rVV10 relaxation (16 atoms, 20 k-points, spin-polarised, 6 steps): 9 s on 16 vCPUs (AMD EPYC).", "r²SCAN+rVV10 single point with band energies, 3 runs (16 atoms, 80 k-points, spin-polarised): from 13 s (bands at 26 k-points) to 55 s (bands at 46 k-points) on 16 vCPUs, summing to 1.8 min.", "Together these used 64 vCPU-minutes."]}}